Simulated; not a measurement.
{"formula": "LaRhPdAs2", "space_group": "P4/nmm", "property": "Bader charges", "method": {"name": "r²SCAN, with Bader's analysis of the density", "program": "our DFT code", "known_error": "In our tests on over 100 crystals, our DFT code's and VASP's mean charges of an element differed by 0.01 e in the median, and by about 0.3 e at most, in perchlorates, where our DFT code's match a calculation with all the electrons."}, "notes": ["Sites are numbered by element in the order of the structure's list, and are given only where an element's atoms differ by 0.05 e or more.", "A Bader charge is not an oxidation state: in a salt it's usually smaller, and in an alloy it also counts how the atoms share the space.", "Our own script averages the atoms' charges, and gives any maximum of the density on a bond between two like atoms of a non-metal or metalloid to those atoms.", "Electrons between the atoms, as in an electride, count as an atom's unless the density has a maximum there."], "structure": {"origin_choice": 2, "cell": {"a": 4.401, "c": 9.869}, "sites": [["La", "2c", 0.25, 0.25, 0.2525], ["Rh", "2c", 0.25, 0.25, 0.6113], ["Pd", "2a", 0.75, 0.25, 0], ["As", "2b", 0.75, 0.25, 0.5], ["As", "2c", 0.25, 0.25, 0.8594]], "relaxed_in": "r²SCAN", "starting_structure": "a calculated one from the Open Quantum Materials Database"}, "values": {"mean_charges_e": {"La": 1.63, "Rh": -0.53, "Pd": -0.36, "As": -0.37}, "charges_of_unlike_sites_e": {"As1": -0.25, "As2": -0.48}, "mean_basin_volumes_Å3": {"La": 21.1, "Rh": 18.2, "Pd": 18.8, "As": 18.7}}, "ground_state": {"method": "r²SCAN", "program": "our DFT code", "energy_above_hull_meV_per_atom": 0, "magnetic_order": "none"}, "run_times": {"this_property": ["Our DFT code, r²SCAN single point with Bader charges (10 atoms, 486 k-points): 34 s on 4 vCPUs (AMD EPYC)."]}}